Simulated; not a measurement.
{"formula": "Ag2CuGaF6", "space_group": "P2_1/c", "property": "relaxed structure and formation energy", "method": {"name": "r²SCAN", "program": "dft", "known_error": "On oxides and halides in our tests, it missed measured formation enthalpies by 0.07 eV per atom and volumes by 1% on average. Its competing phases and elements may have used any of our builds. Put on one zero, their energies agreed within 0.13 meV per atom in nine of ten, but about one magnetic run in fifty ended in another state."}, "notes": ["The hull is built from a list of measured and predicted phases of these elements, in the same method. Most of those were relaxed by a learned potential and then loosely by DFT, which in a few left the potential's cell as it was.", "In our tests the cohesive energies of 22 transition metals missed by 0.4 eV per atom on average, and a compound carries its elements' errors in proportion.", "The states at the Fermi level are averaged over about 0.1 eV.", "A label such as F1 counts that element's sites, in the structure's order.", "Through its 9 F, Ag shares faces with 1 Cu and 1 Ga, edges with 6 Ag, 3 Cu and 3 Ga, and corners with 6 Ag. Through its 6 F, Cu shares faces with 2 Ag, edges with 6 Ag, and corners with 6 Ga. Through its 6 F, Ga shares faces with 2 Ag, edges with 6 Ag, and corners with 6 Cu.", "The formation energy is relative to fcc Ag, fcc Cu, α-Ga and F₂ molecules.", "Our list of phases has no other structure of this formula, so none was compared.", "Without a U, r²SCAN can turn an insulating oxide or halide with moments into a metal.", "r²SCAN can give a metal moments that are too large, or that the real one lacks, and can choose the wrong order."], "values": {"formation_energy_eV_per_atom": -1.854, "energy_above_hull_meV_per_atom": 111, "cohesive_energy_eV_per_atom": 3.63, "band_gap_eV": 0.0, "states_at_fermi_level_per_eV_per_atom": 0.24, "unenhanced_sommerfeld_coefficient_mJ_per_K2_per_mol_of_atoms": 0.56, "density_g_per_cm3": 6.06, "volume_Å3_per_atom": 12.68, "magnetic_order": "ferromagnetic", "kind_of_order_is_decided_in_this_method": true, "net_moment_μB_per_formula_unit": 0.13, "dimensions_of_bonding": 3, "is_polar": false, "nearest_neighbours_Å": {"Ga–F": 1.89, "Cu–F": 2.11, "Ag–F": 2.41}, "neighbours": {"Ag": "9 F at 2.41 to 2.99 Å [1 more F at 3.21 Å]", "Cu": "6 F (2 at 2.11, 2 at 2.13 and 2 at 2.36 Å) [CuF₆ octahedron, uneven bonds, angles 85 to 95°]", "Ga": "6 F (2 at 1.89 and 4 at 1.91 Å) [GaF₆ octahedron]", "F1": "1 Ga at 1.89 Å, 1 Cu at 2.36 Å and 2 Ag at 2.41 and 2.59 Å", "F2": "1 Ga at 1.91 Å, 1 Cu at 2.13 Å (Ga–F–Cu 151°) and 3 Ag (1 at 2.43, 1 at 2.67 and 1 at 2.90 Å)", "F3": "1 Ga at 1.91 Å, 1 Cu at 2.11 Å (Ga–F–Cu 153°) and 3 Ag (1 at 2.50, 1 at 2.78 and 1 at 2.82 Å)"}, "shortest_distances_of_other_pairs_Å": {"Ag–Cu": 3.25, "Ag–Ga": 3.28, "Ag–Ag": 3.83, "Cu–Ga": 3.91}, "lowest_mixture_of_other_formulas": [{"formula": "GaF3", "space_group": "R-3c", "share_of_atoms": 0.4, "formation_energy_eV_per_atom": -2.903, "structure_is_from": "the Materials Project"}, {"formula": "Ag2F", "space_group": "P-3m1", "share_of_atoms": 0.3, "formation_energy_eV_per_atom": -0.847, "structure_is_from": "the Materials Project"}, {"formula": "CuF2", "space_group": "P2_1/c", "share_of_atoms": 0.3, "formation_energy_eV_per_atom": -1.833, "structure_is_from": "the Materials Project"}], "energy_above_that_mixture_meV_per_atom": 111}, "structure": {"cell": {"a": 5.593, "b": 5.463, "c": 10.046, "beta": 124.26}, "sites": [["Ag", "4e", 0.2573, 0.0392, 0.7474], ["Cu", "2a", 0, 0, 0], ["Ga", "2d", 0.5, 0, 0.5], ["F", "4e", 0.197, -0.0019, 0.2784], ["F", "4e", 0.2741, 0.6953, 0.0478], ["F", "4e", 0.343, 0.2126, 0.0313]], "relaxed_in": "r²SCAN", "before_relaxation": {"source": "a calculated one from the Alexandria database", "space_group": "P2_1/c", "cell": {"a": 5.587, "b": 5.592, "c": 10.294, "beta": 122.19}, "sites": [["Ag", "4e", 0.2624, 0.0343, 0.7497], ["Cu", "2a", 0, 0, 0], ["Ga", "2d", 0.5, 0, 0.5], ["F", "4e", 0.2021, 0.0243, 0.2876], ["F", "4e", 0.2631, 0.704, 0.0424], ["F", "4e", 0.3553, 0.2213, 0.0488]]}}, "notes_on_the_results": {"notes": ["DFT reaches this structure both by itself and after a learned potential has taken the relaxation's first steps. No distortion of lower symmetry was looked for, except any that an order of spins or orbitals brings, so the crystal may be unstable against one.", "It has no gap, as the valence and conduction bands overlap, by at least 0.44 eV."]}, "run_times": {"relaxation_and_ground_state": ["The learned potential PET-MAD, first guess at the structure, which DFT may not use (20 atoms): 19 s on 4 vCPUs (AMD EPYC).", "r²SCAN single point, 3 runs (20 atoms): from 11 s (72 k-points, light settings) to 19 s (36 k-points, spin-polarised) on 4 vCPUs (AMD EPYC), summing to 46 s.", "r²SCAN single point, 8 runs (spin-polarised, light settings): from 9 s to 18 s (both of those: 20 atoms, 72 k-points) on 16 vCPUs (AMD EPYC), summing to 1.8 min.", "r²SCAN relaxation, 7 runs (20 atoms): from 24 s (60 k-points, spin-polarised, 6 steps) to 60 s (360 k-points, spin-polarised, 5 steps) on 16 vCPUs (AMD EPYC), summing to 5.2 min.", "r²SCAN single point with band energies, 2 runs (20 atoms, 360 k-points, spin-polarised): 34 s (bands at 37 k-points) and 46 s (bands at 226 k-points) on 16 vCPUs (AMD EPYC).", "Together these used 2.3 vCPU-hours."]}}